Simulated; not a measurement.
{"step": "cyclo[C(CH2)CHCHCHCH]* → cyclo[C(CH)CHCHCHCH]* + H*", "face": "PtSi(011)", "about": "Part of a network of reactions for the thermal atomic layer deposition of PtSi on itself. The slab was cut from the crystal at rev-vdW-DF2's lattice (a = 5.657, b = 3.626, c = 5.967 Å), and is 8.2 Å thick, with its lowest 50% of atoms held and Si outermost. In rev-vdW-DF2 it had the lowest surface energy of 37 endings of 9 low-index faces that aren't polar, each in its smallest cell, at chemical potentials midway between those of the film's equilibria with its two neighbouring solids. In rev-vdW-DF2's tests of this slab with Cl, CO and an adatom, a finer k-mesh than the energies' moved an energy of adsorption by up to 0.02 eV (1.4%), and more held layers by 0.11 eV (9.7%), where the percentages are of those energies' mean size.", "method": "Plane-wave PAW DFT in our DFT code. rev-vdW-DF2 made the structures and vibrations, from starts that learned potentials proposed, and r²SCAN+rVV10, optB88-vdW and RPBE are single points on those structures. optB88-vdW is close kin to rev-vdW-DF2, so their agreement shows little, and RPBE has no dispersion, so it binds large fragments too weakly. A star marks what is adsorbed. Each fragment is alone in its cell on a clean face, where a film that grows is crowded and rough. Energies are electronic, with no zero-point energy unless they say so. The slab is Pt48Si48, with its lowest 48 atoms held, in a cell of 1.58 nm² by 25 Å, with a dipole correction. Its k-mesh is 2×2 shifted for structures and 2×2 shifted for energies, which are extrapolated from a Gaussian smearing of 0.2 eV. Each energy had a search for lower electronic states. rev-vdW-DF2's also tested for a magnet, and the other methods have spin only where it found one. Wavenumbers are with the slab held still, so by the reduced mass the stretch of a bond to one of its atoms is too low, by up to about half where that atom is much the lighter. Reactants and products are each at their lowest found, and apart, from runs that aren't among those timed here. Free molecules and solids were relaxed in rev-vdW-DF2 too, in cells and meshes of their own, and each method has one cutoff for them and the slab. Atoms count as bonded within 1.22 times the sum of their covalent radii plus 0.1 Å, and hollows of different stacking aren't told apart.", "search": "The learned potential PET-MAD began 18 scans and 40 guesses with the bonds half made, and refined the lowest, which it also tried at 24 other places. Another learned potential climbed from 32 copies of the lowest tops. DFT tried 2 of the lowest paths, and a lower one may exist. Moves between sites and conformers are taken to be faster than the step. One calculator jumped between all these structures, which is the likely cause of any warning on its trajectory's energy.", "known_errors": ["Against 15 barriers of small molecules on Ru, Rh, Ir and NiAl, derived from measurements (three are those of functionals that match molecular beams, one of them RPBE), the mean absolute error was 0.41 eV (46% of the mean size) in rev-vdW-DF2, 0.50 (55%) in r²SCAN+rVV10, 0.35 (39%) in optB88-vdW and 0.16 (18%) in RPBE. On average rev-vdW-DF2 put the 7 from the gas 0.56 eV (77%) too low, the 5 splittings on the surface 0.29 eV (31%) too low and the 3 recombinations 0.28 eV (22%) too high. In rev-vdW-DF2, 29 differences between them of over 0.2 eV (0.87 on average) were 58% off, and 86% had the right sign. So rev-vdW-DF2 missed our pass mark (0.2 eV and 25%, with differences under 50% off and 85% right in sign). RPBE met it. Trends between faces are barely tested. No measured case had a halogen, a precursor or a large ligand, or was on Mo or a silicide.", "A random 162 steps were searched again on PET-MAD alone, about three times as hard and from another seed. In rev-vdW-DF2 its top was over 0.1 eV lower (about 14% of a typical barrier) in 24, and that much higher in 11. Only 10 of the lower ones were converged saddles that lead to the products, and those were at most 0.5 eV lower.", "As a test of the program alone, VASP made r²SCAN+rVV10 single points on the same structures for 1099 steps of smaller fragments without spin. Its barriers differed from our DFT code's by a mean 0.004 eV (0.6% of their mean size), and by at most 0.03."], "outcome": "The top is a saddle that was converged on DFT's forces, with a negative curvature along its mode. DFT relaxations from its two sides gave the structures before and after it. Those could stop at 0.05 eV/Å, so either may be a shelf and no true minimum.", "top_above_the_reactants_eV": {"rev-vdW-DF2": 2.01, "r²SCAN+rVV10": 2.15, "optB88-vdW": 2.03, "RPBE": 1.75, "range": "0.40 eV, 20% of their mean size (0.14 eV without RPBE)"}, "top_above_the_free_molecule_eV": {"rev-vdW-DF2": -0.8, "r²SCAN+rVV10": -1.14, "optB88-vdW": -0.74, "RPBE": 0.11, "range": "1.25 eV, 179% of their mean size (0.40 eV without RPBE)", "signs": "differ, but only by RPBE's"}, "reaction_energy_eV": {"rev-vdW-DF2": 0.58, "r²SCAN+rVV10": 0.55, "optB88-vdW": 0.57, "RPBE": 0.42, "range": "0.16 eV, 30% of their mean size (0.03 eV without RPBE)", "signs": "agree"}, "rates": {"about": "By transition-state theory, at kT/h over the highest in free energy of the top and the two sides, with no tunnelling, diffusion or count of equivalent paths. Where two fragments meet, a constant is per site, and is to be multiplied by both coverages. The adsorbate's atoms vibrate harmonically on a rigid slab, with imaginary modes and those under 50 cm⁻¹ raised to that, which understates the entropy of what is loosely bound.", "°C": [200, 300, 400], "forward": {"rev-vdW-DF2_zero_point_change_to_the_top_eV": -0.22, "rev-vdW-DF2_prefactor_over_the_top_at_300_°C_per_s": "1.7e+13", "log10_rate_constant_per_s": {"rev-vdW-DF2": [-6.0, -2.5, -0.1], "r²SCAN+rVV10": [-7.5, -3.8, -1.2], "optB88-vdW": [-6.1, -2.7, -0.2], "RPBE": [-3.2, -0.3, 1.8], "range": [4.3, 3.5, 3.0], "range_without_RPBE": [1.5, 1.3, 1.1]}}, "backward": {"rev-vdW-DF2_zero_point_change_to_the_top_eV": -0.1, "rev-vdW-DF2_prefactor_over_the_top_at_300_°C_per_s": "9.0e+12", "log10_rate_constant_per_s": {"rev-vdW-DF2": [-1.2, 1.3, 3.1], "r²SCAN+rVV10": [-3.1, -0.3, 1.7], "optB88-vdW": [-1.6, 1.0, 2.8], "RPBE": [-0.3, 2.1, 3.7], "range": [2.8, 2.4, 2.0], "range_without_RPBE": [1.9, 1.6, 1.4]}}, "from_the_gas": {"about": "Of an ideal gas that is trapped at every collision, and then either leaves or takes this step, on 15 sites a nm².", "collisions_per_site_and_s_at_10_Pa": [9100.0, 8300.0, 7700.0], "log10_chance_per_collision": {"rev-vdW-DF2": [0.0, 0.0, 0.0], "r²SCAN+rVV10": [0.0, 0.0, 0.0], "optB88-vdW": [0.0, 0.0, 0.0], "RPBE": [-4.9, -4.8, -4.7], "range": [4.9, 4.8, 4.7], "range_without_RPBE": [0.0, 0.0, 0.0]}}}, "in_rev-vdW-DF2": {"apart": {"cyclo[C(CH2)CHCHCHCH]*": "C to 1 Si (×2)", "cyclo[C(CH)CHCHCHCH]*": "C to 1 Pt and 1 Si; C to 1 Si", "H*": "H to 1 Si"}, "along_the_path": {"before": {"eV_against_the_top_on_the_structures_mesh": -1.9, "parting_C1–H2_Å": 1.1, "bonded": "C to 1 Si (×2)"}, "top": {"eV_against_the_top_on_the_structures_mesh": 0.0, "parting_C1–H2_Å": 1.79, "bonded": "C to 1 Si (×2); H to 1 Pt"}, "after": {"eV_against_the_top_on_the_structures_mesh": -0.57, "parting_C1–H2_Å": 4.01, "bonded": "C to 1 Pt and 1 Si; H to 1 Pt; C to 1 Si"}}, "at_the_top": {"bonds_to_the_slab_Å": {"C1–Si(s)": [1.84], "H2–Pt(s)": [1.84], "C5–Si(s)": [1.95]}, "own_bonds_Å": {"C1–C4": 1.42, "C4–C5": 1.52, "C5–C7": 1.48, "C7–C9": 1.37, "C4–C11": 1.4, "C9–C11": 1.43}, "bader_charge_e": -1.18, "bader_charges_e": {"C1": -0.73, "C4": -0.01, "C5": -0.6, "C7": -0.04, "C9": -0.02, "C11": -0.02}, "work_function_eV": {"clean": 5.07, "with_it": 4.49}, "d_band_centre_of_the_bonded_atoms_when_clean_eV": -3.52, "largest_move_of_a_slab_atom_Å": 0.23, "wavenumbers_cm-1": "895i 46 99 134 168 247 329 347 533 579 649 661 721 728 797 811 859 896 918 964 999 1031 1068 1089 1141 1144 1257 1286 1374 1398 1506 2870 3009 3107 3118 3135", "structure_Å": "C1 0.00 0.00 1.67; H2 1.55 0.13 0.79; H3 0.10 0.84 2.37; C4 -0.37 -1.23 2.27; C5 -0.47 -2.63 1.68; H6 0.54 -3.02 1.43; C7 -1.09 -3.44 2.76; H8 -1.28 -4.50 2.68; C9 -1.32 -2.64 3.85; H10 -1.77 -2.96 4.79; C11 -0.85 -1.32 3.58; H12 -0.91 -0.48 4.27; Si(s) -0.19 0.42 -0.12; Pt(s) 2.13 0.74 -0.85; Si(s) -1.30 -2.80 -0.07"}}, "notes": ["No barrier was sought between the gas and its adsorbed state."], "run_times": ["a search for a fragment's poses with the learned potential PET-MAD (108 atoms): 910 s on 16 vCPUs (Intel Xeon).", "a search for a step's saddles with the learned potential PET-MAD (108 atoms): 1,240 s on 16 vCPUs (Intel Xeon).", "rev-vdW-DF2 search for a saddle and its ends in our DFT code, with the learned potential PET-MAD choosing the steps, 2 runs (108 atoms): 212 to 984 s each on 16 vCPUs (AMD EPYC, Intel Xeon).", "rev-vdW-DF2 relaxation of a slab in our DFT code (96 atoms): 43 s on 16 vCPUs (AMD EPYC).", "rev-vdW-DF2 single point on a slab in our DFT code, with a search for lower electronic states, 3 runs (96 to 108 atoms): 25 to 295 s each on 16 vCPUs (AMD EPYC).", "r²SCAN+rVV10 single point on a slab in our DFT code, with a search for lower electronic states, 2 runs (96 to 108 atoms): 137 to 182 s each on 16 vCPUs (AMD EPYC).", "optB88-vdW single point on a slab in our DFT code, with a search for lower electronic states, 2 runs (96 to 108 atoms): 42 to 95 s each on 16 vCPUs (AMD EPYC, Intel Xeon).", "RPBE single point on a slab in our DFT code, with a search for lower electronic states, 2 runs (96 to 108 atoms): 25 to 31 s each on 16 vCPUs (AMD EPYC).", "searches for saddles and their ends with a learned potential, and not DFT (108 atoms): 48 s on one shared H100.", "rev-vdW-DF2 force constants of an adsorbate by finite differences in our DFT code, 2 runs (108 atoms): 792 to 2,734 s each on 16 vCPUs (AMD EPYC, Intel Xeon)."]}